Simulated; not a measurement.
{"formula": "CaBr2", "space_group": "Pnnm", "property": "electric field gradients and quadrupole couplings", "method": {"name": "r²SCAN+rVV10", "program": "dft", "known_error": "In our tests on 74 crystals, 83 quadrupole couplings of various elements lay typically 10% from the measured ones, and within 25% four times in five, though small ones can be far off."}, "notes": ["The gradients are for atoms at rest. Vzz is the tensor's principal value of largest size. A coupling is the size of eQVzz/h, for the isotope's tabulated quadrupole moment Q (Stone, IAEA, INDC(NDS)-0833, 2021).", "The remaining notes are on the crystal's structure and ground state.", "A real form can lie above another if it is made at high pressure or temperature. DFT can also misrank two forms, as r²SCAN puts rutile above anatase, and hcp Co above bcc.", "The gap of a halide in r²SCAN+rVV10 is typically 25 to 35% too narrow, by our tests."], "structure": {"cell": {"a": 6.497, "b": 6.896, "c": 4.299}, "sites": [["Ca", "2a", 0, 0, 0], ["Br", "4g", 0.2562, 0.3432, 0]], "relaxed_in": "r²SCAN+rVV10", "starting_structure": "a measured one from the Crystallography Open Database"}, "values": {"sites": {"Ca": {"Vzz_1e21_V_per_m2": -0.54, "asymmetry": 0.32, "isotope": "43Ca", "quadrupole_coupling_size_MHz": 0.533, "highest_NQR_line_MHz": 0.113}, "Br": {"Vzz_1e21_V_per_m2": -10.5, "asymmetry": 0.49, "Vzz_axis": "at 83° to its shortest bond (to Ca)", "isotope": "79Br", "quadrupole_coupling_size_MHz": 78.7, "highest_NQR_line_MHz": 40.9}}}, "measured": ["The measured quadrupole coupling of its Br atoms is 75.1 MHz, for ⁷⁹Br, by solid-state NMR (Widdifield and Bryce, The Journal of Physical Chemistry A, 2010)."], "ground_state": {"method": "r²SCAN+rVV10", "program": "dft", "energy_above_hull_meV_per_atom": 6, "magnetic_order": "none"}, "notes_on_the_results": {"notes": ["By Löwdin's projections, Br's p orbital along the axis of Vzz holds 1.90 electrons, and the two across it 1.81 each on average. These counts move charge from anions to cations, so they compare only between sites with like neighbours, and to about 0.03 electron. In our tests an imbalance of under 0.2 electron followed the gradient poorly.", "The remaining notes are on the crystal's structure and ground state.", "The crystal lies 6 meV per atom above another structure of this formula, one from Alexandria in space group R-3m."]}, "run_times": {"this_property": ["r²SCAN+rVV10 single point with electric field gradients (6 atoms, 192 k-points): 9 s on 4 vCPUs (AMD EPYC).", "r²SCAN+rVV10 single point (6 atoms, 192 k-points): 12 s on 4 vCPUs (AMD EPYC).", "Together these used 84 vCPU-seconds."]}}